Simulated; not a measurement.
{"formula": "K3PaNp2O9", "space_group": "P-3m1", "property": "magnetic ground state among collinear orders", "method": {"name": "r²SCAN", "program": "dft", "known_error": "On compounds of Ce, Yb and the actinides in our tests, it told rightly whether a magnet has a net moment or is an antiferromagnet in 29 of 41, and gave moments to 30 of 43 that have no magnetic order."}, "notes": ["The moments are spins alone, and a site's is that within a sphere whose radius is about 0.4 of its atom's shortest bond.", "A label such as O2 counts that element's sites, in the structure's order.", "The values with spin–orbit coupling rest on a further run, with no atom moved and the spins started along c. All the others leave it out. A small change in an actinide's spin doesn't show that the coupling matters little.", "Few compounds of Pa have been made, so a missing competing phase is likelier than usual.", "A partly filled 5f shell has several states in r²SCAN, and a calculation can end in one that is up to 0.1 eV per atom above the lowest, with another gap and another ranking of the magnetic orders.", "The moments on neptunium are the spins alone, without the orbital moment, which opposes the spin and is usually as large or larger. The real moments on neptunium, and their order, may be quite different, or they may vanish.", "r²SCAN puts the filled 5f levels of neptunium too high and the empty ones too low, so the real gap may be much wider than r²SCAN's, as it was by 1.5 to 2 eV in our tests of three dioxides.", "The ground state's two gaps alone don't show whether spin–orbit coupling has inverted the bands.", "With spin–orbit coupling a gap in r²SCAN is usually too narrow, unless the bands are inverted, so it needn't be nearer the real one than the gap without."], "caution": "Some of these results are doubtful; see the notes after them.", "values": {"magnetic_order": "antiferromagnetic", "kind_of_order_is_decided_in_this_method": true, "net_moment_μB_per_formula_unit": 0.0, "site_moments_μB": {"Np": [1.83, -1.83], "O2": [0.03, -0.03]}, "with_spin_orbit": {"sizes_of_spin_moments_μB": {"Np": 1.68}}, "without_it_on_the_same_k_points": {"sizes_of_spin_moments_μB": {"Np": 1.83}}, "list_of_orders_from_another_structure_or_filling": [{"order": "the ground state's order (spins opposed in all of the Np–Np pairs at 4.29 Å, none at 6.07 Å, 1/3 at 6.10 Å and all at 6.13 Å)", "energy_meV_per_magnetic_atom": -2.2}, {"order": "spins opposed in 2/3 of the Np–Np pairs at 4.29 Å, none at 6.07 Å, 2/3 at 6.10 Å and all at 6.13 Å", "energy_meV_per_magnetic_atom": 0.0}, {"order": "parallel spins", "energy_meV_per_magnetic_atom": 0}, {"order": "spins opposed in none of the Np–Np pairs at 4.29 Å, none at 6.07 Å, 1/3 at 6.10 Å and all at 6.13 Å", "energy_meV_per_magnetic_atom": 0.1}]}, "structure": {"cell": {"a": 6.093, "c": 7.44}, "sites": [["K", "1a", 0, 0, 0], ["K", "2d", "1/3", "2/3", 0.3306], ["Pa", "1b", 0, 0, 0.5], ["Np", "2d", "1/3", "2/3", 0.8355], ["O", "3e", 0.5, 0, 0], ["O", "6i", 0.1677, 0.8323, 0.6693]], "relaxed_in": "r²SCAN", "starting_structure": "a calculated one from the Alexandria database"}, "ground_state": {"method": "r²SCAN", "program": "dft", "energy_above_hull_meV_per_atom": 26}, "notes_on_the_results": {"notes": ["By their coarse meshes of k-points, the list's energies can be several meV off.", "The runs in the list of orders had another structure, spin state or filling of the orbitals than the ground state, so their energies don't measure the coupling of its spins.", "Spins are opposed in all of the Np–Np pairs at 4.29 Å and in 1/3 at 6.10 Å. The spins form alternating (001) layers, 2.5 to 5.0 Å apart. The pairs that O bridges at over 140° are Np–O–Np at 4.29 Å (180°), all opposed.", "This is the lowest state found from 19 collinear starts. The list's distances and energies, per Np, are from rougher runs with fewer k-points, on one structure close to the final one. With the two compared states relaxed and with the full k-points, this state lies 2.2 meV per Np below parallel spins. In rougher runs, whose k-points may differ, another magnetic order lies only 2.4 meV per Np above the one that is given, and has a gap in r²SCAN that is about 0.4 eV narrower. The list leaves out further states, from +1.4 up.", "Parallel spins gain 163 meV per Np on leaving the crystal's symmetry, under which the electrons share a degenerate level's orbitals equally. That comes from filling some of those orbitals rather than others, together with the distortion, and mostly from the filling if the atoms hardly move. The comparison of the orders allows for it.", "Spin–orbit coupling, which the search of orders leaves out, splits an f shell's levels by itself, so the real crystal may gain nothing by distorting.", "A distortion to a lower symmetry strains the crystal by up to 0.6% and shifts atoms by up to 0.01 Å, which is averaged out in the structure that is given."]}}